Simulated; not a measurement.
{"film": "amorphous In–Ga–Zn oxide (In:Ga:Zn = 2:1:2)", "defect": "one H in an oxygen vacancy", "method": "Plane-wave PAW DFT in VASP 6.6.1, with the potentials In_d, Ga_d_GW, Zn, O and H, at 450 eV, in a periodic amorphous cell of about 72 metal atoms, made self-consistent at the one k-point (¼, ¼, ¼). Each run begins with a rough one in PBEsol, which in a charged cell gives a BRMIX warning, as it starts from neutral atoms. Every run is a single point at a structure that r²SCAN relaxed in our DFT code, in a cell that a learned potential had quenched. A defect's structure is a minimum from a search about one site. It needn't be the lowest there, nor its charge the stable one. The cell has one defect for about 100 O, and a uniform background cancels any charge. Its O are matched to the perfect film's by the least movement, which also names any vacant site, and a distance from the defect is from the nearest of that site and its H. r²SCAN and LAK are meta-GGAs, and HSE06 is a screened hybrid. A shift is a core electron's binding energy, as XPS sees it, less its element's mean in the perfect cell. An initial-state shift has no hole, and is that of the depth of r²SCAN's 1s level, for the metals too. A shift with the hole comes from the cost in total energy of taking an electron from one atom's O 1s, In 3d, Ga 2p or Zn 2p shell and out of the cell, while the valence electrons relax, without spin, and the atoms and the other core electrons are held. That cost less the 1s level's depth is set against its mean over eight O, or two atoms of that metal, drawn at random from the perfect cell, and the difference is added to the initial-state shift. A defect's cell is aligned with the perfect one on the levels of the half of the atoms that lie furthest from the defect. The atoms described are any hydroxyl's O, the nearest metal to any H on metal and, where electrons are trapped, the nearby metal or pair of metals whose spheres gain most s electrons in r²SCAN. Beside an H, those must also match the metals that hold the electrons in our DFT code. If that leaves no O or no metal, the most changed one is added, which is that within 4 Å whose 1s level the defect moves most, up or down. In, Ga and Zn count as bonded to O within 2.65, 2.35 and 2.5 Å, and to H within 2.45, 2.2 and 2.25, and H to O within 1.3.", "film's_making": "The film is modelled by 7 cubic, periodic and stoichiometric cells of 161 atoms, with no surface and no hydrogen of their own. A learned potential cooled each from a melt, at 10 K/ps from 1,900 to 700 K, at no pressure. 1 more of this film's cells was dropped for beginning to crystallise. r²SCAN relaxed the cells to zero pressure, though a cube keeps a shear stress of about 1 GPa, and aged them: it put a vacancy (neutral, and +2) or a proton at each O, or a hydride beside each metal atom, relaxed, undid that and relaxed again, and kept any form that was over 0.04 eV lower with no O–O or metal–metal bond. A wider search can still find lower ones. A sputtered or ALD film isn't made so, and its structure may differ.", "known_errors": "An initial-state shift can have the wrong sign beside a defect: in our first 450 or so defects, r²SCAN's hole added 0.4 to 1.0 eV at a hydroxyl, and took 0.3 to 1.0 eV from a metal with trapped electrons, 0.2 ± 0.1 from a hydride's metal and 0.1 ± 0.2 from an O beside a vacancy. Beside a charged defect that was alone, with no free carriers, the shifts would be roughly 0.2 eV higher for each positive charge and lower for each negative one, which can be 100% of them, and that isn't added. The few drawn atoms leave the zero of the shifts with a hole unsure by about 0.04 eV, or 8% of a shift of 0.5 eV. In five defects' cells, a cutoff of 600 eV or four k-points moved r²SCAN's shifts by at most 0.01 eV, or 2% of their mean size. Between gases, such shifts were within about 5% of those of PySCF with all electrons, though each metal had only two or three gases. No larger cell was tried, and no second code has repeated a film.", "lab_check": "Against hydroxyls' measured O 1s shifts in eight crystalline hydroxides and oxyhydroxides, r²SCAN's were 14% (0.16 eV) off on average, mostly too small, which passes our bar of 25%. LAK's and HSE06's were 12% off. In amorphous InGaZnO₄, ZnGa₂O₄ and ZnAl₂O₄, seven separations of O 1s from a metal's line, less the same in that metal's own oxide, were 92% (0.23 eV) off in r²SCAN, which misses that bar, though the sources themselves scatter by 0.1 to 0.3 eV. The shifts of metal–metal bonds in GaSe and InSe had the right sign and were 33% too small, but are too few for a test. No shift at a vacancy or a hydride was checked.", "series": "XPS shifts: single H atoms in oxygen vacancies in amorphous In–Ga–Zn oxide (In:Ga:Zn = 2:1:2)", "cell": {"name": "cell 4, site 146", "atoms_with_no_defect": "In28 Ga14 Zn28 O91", "side_Å": 12.72, "film's_density_g/cm³": 6.03}, "charge": "−1", "hydrogen_is": "H on metal", "metals_about_the_vacant_site_in_the_perfect_film": "InGaZn", "atoms_within_4_Å_of_the_defect_or_described_below,_by_their_numbers_in_this_cell,_xyz_in_Å": "the vacant site: -0.44 -0.35 -0.11; H 160: 0.00 0.00 0.00; Ga 40: -0.68 1.27 -0.80; Zn 62: 0.80 -0.35 1.42; In 2: -0.83 -1.75 -2.16; O 157: -2.44 0.92 -1.09; O 95: -0.56 2.63 0.44; O 139: 0.77 -2.25 1.56; O 118: 0.27 1.64 -2.33; O 80: 2.65 0.54 1.15; Zn 66: -1.18 -2.84 1.38; O 84: 0.37 0.84 2.86; O 99: -1.62 -3.11 -0.51; Zn 51: -3.46 0.72 0.54; Zn 45: 1.29 0.13 -3.17; O 121: 1.96 -2.63 -1.21; Ga 28: 3.19 1.38 -0.43; O 135: -2.69 1.08 2.24; O 83: 3.03 0.32 -1.93; In 27: -1.12 2.37 2.47; O 88: -2.02 -1.99 2.84; Ga 34: 1.81 -3.33 0.43; O 143: 2.32 2.99 -0.73; O 122: -2.82 -1.59 -2.93; O 114: -4.19 -1.12 0.69; Zn 55: 1.15 3.73 0.61", "about_this_form": ["A wider search in r²SCAN has since found a lower form at this site and charge.", "In r²SCAN this form's highest filled level lies over the conduction edge or within 0.3 eV of it, so in a larger cell the band may take its electrons.", "Its H is bonded as at charge +1, and metals nearby trap the two further electrons. Except in Ga-rich films with no In, such forms nearly always lie over their site's form at +1 in HSE06, even with the Fermi level at the conduction edge.", "The film doesn't go back once this defect is undone, so its changes include a lasting rearrangement."], "atoms": [{"line": "O 1s of atom 83", "is": "the most changed O within 4 Å", "neighbours_(and_how_many_O_each_metal_has)": "Ga at 1.85 Å (4 O), Zn at 1.92 Å (4 O), Zn at 2.15 Å (4 O), Zn at 2.19 Å (4 O)", "from_the_defect_Å": 3.6, "in_the_perfect_film": "Ga at 1.80 Å (4 O), Zn at 1.89 Å (4 O), Zn at 1.94 Å (4 O)", "moved_from_there_Å": 0.2, "initial-state_shift_in_r²SCAN_eV": 0.57, "of_which_the_change_from_the_perfect_film_eV": 0.72, "shift_with_the_hole_eV": {"r²SCAN": 0.63, "LAK": 0.61, "HSE06": 0.64}}, {"line": "Ga 2p of atom 40", "is": "the nearest metal to an H on metal", "neighbours": "O at 1.81, 1.84 and 1.84 Å; H at 1.65 Å; nearest metal Zn at 3.12 Å", "from_the_defect_Å": 1.65, "in_the_perfect_film": "O at 1.82, 1.82, 1.85 and 1.88 Å; nearest metal In at 2.99 Å", "moved_from_there_Å": 0.13, "initial-state_shift_in_r²SCAN_eV": 0.39, "of_which_the_change_from_the_perfect_film_eV": 0.48, "shift_with_the_hole_eV": {"r²SCAN": 0.12, "LAK": 0.08, "HSE06": 0.1}}, {"line": "In 3d of atom 2", "is": "a metal with a share of the trapped electrons", "neighbours": "O at 2.14, 2.28 and 2.50 Å; nearest metal Zn at 2.94 Å", "from_the_defect_Å": 2.51, "in_the_perfect_film": "O at 2.04, 2.08, 2.09, 2.11 and 2.37 Å; nearest metal Ga at 2.99 Å", "moved_from_there_Å": 2.4, "s_electrons_gained_in_r²SCAN": 0.3, "initial-state_shift_in_r²SCAN_eV": 0.2, "of_which_the_change_from_the_perfect_film_eV": 0.46, "shift_with_the_hole_eV": {"r²SCAN": -0.62, "LAK": -0.6, "HSE06": -0.77}}], "other_atoms_within_4_Å": {"columns": "the atom (and its neighbours), its distance from the defect in Å, its initial-state shift in r²SCAN, and the change in that from the perfect film, in eV", "rows": ["Zn 62 (3 O and 1 H, was 4 O) 1.66 0.96 1.00", "O 157 (InGaZn, was In2GaZn) 2.57 -0.01 -0.14", "O 95 (InGaZn2) 2.72 0.34 0.00", "O 139 (InGaZn2) 2.81 0.66 0.45", "O 118 (InGaZn2) 2.86 0.36 0.21", "O 80 (InGaZn2) 2.94 1.01 0.17", "Zn 66 (4 O, was 5 O) 3.00 0.30 0.33", "O 84 (In2Zn2) 3.01 0.41 0.11", "O 99 (In2Zn2) 3.02 0.12 -0.03", "Zn 51 (4 O) 3.27 -0.70 -0.53", "Zn 45 (4 O) 3.43 0.62 0.58", "O 121 (Ga2Zn) 3.49 0.07 0.39", "Ga 28 (4 O) 3.51 0.33 0.27", "O 135 (InZn2) 3.56 -0.61 -0.22", "In 27 (6 O) 3.60 -0.15 -0.06", "O 88 (InZn2) 3.73 -0.39 0.05", "Ga 34 (4 O) 3.77 0.10 0.32", "O 143 (GaZn3) 3.85 0.33 -0.02", "O 122 (In3) 3.89 -0.53 0.17", "O 114 (InZn2, was In2Zn) 3.91 -0.60 -0.43", "Zn 55 (4 O) 3.95 0.10 -0.01"]}, "initial-state_shifts_in_r²SCAN_of_the_cell's_90_O": {"mean_change_from_the_perfect_film_of_the_14_within_4_Å_eV": 0.1, "greatest_eV": {"here": 1.01, "at_the_same_sites_in_the_perfect_film": 0.84}, "number_over_+0.8_eV": {"here": 2, "at_the_same_sites_in_the_perfect_film": 3}}, "rough_addition_to_the_shifts_beside_the_defect_if_it_were_alone,_with_no_background_or_free_carriers,_as_a_point_charge_in_the_film's_calculated_static_permittivity_eV": -0.2, "mean_seconds_for_one_hole_on_16_vCPUs,_with_the_last_two_starting_from_r²SCAN's_orbitals": {"the start in PBEsol": 226, "r²SCAN": 393, "LAK": 541, "HSE06": 2419}, "run_times": ["r²SCAN ground state, with core levels and field gradients, in VASP, 2 runs (161 atoms): 664 to 863 s each on 16 vCPUs (AMD EPYC, Intel Xeon).", "single points with a core hole in r²SCAN, then LAK, then HSE06, in VASP, 3 runs (161 atoms): 2,968 to 3,922 s each on 16 vCPUs (AMD EPYC, Intel Xeon).", "LAK ground state, with core levels and field gradients, in VASP (161 atoms): 989 s on 16 vCPUs (Intel Xeon).", "HSE06 ground state, with core levels and field gradients, in VASP (161 atoms): 3,501 s on 16 vCPUs (AMD EPYC)."]}